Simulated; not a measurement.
{"formula": "YNiAl2", "space_group": "Cmcm", "property": "relaxed structure and ground state", "method": {"name": "LAK", "program": "VASP 6.6.1", "in_general": "The crystal is relaxed with density functional theory in VASP, a plane-wave PAW code, using LAK, a meta-GGA functional, with spin. DFT starts from a learned potential's guess (PET-MAD or PET-OMat) where that lies near the starting structure, and from the starting structure too where the guess goes far. A few collinear magnetic orders are tried wherever a moment survives, and the relaxation keeps the starting symmetry unless such an order lowers it. All this is at 0 K, for perfectly ordered crystals, without zero-point energy, spin–orbit coupling, a Hubbard U or long-range dispersion forces. VASP gives the energies, forces and stresses, and our own optimiser moves the atoms and the cell, with the stress corrected for the finite cutoff."}, "structure": {"cell": {"a": 4.069, "b": 10.397, "c": 6.865}, "sites": [["Y", "4c", 0, 0.0604, 0.25], ["Ni", "4c", 0, 0.7852, 0.25], ["Al", "8f", 0, 0.3391, 0.0557]], "relaxed_in": "LAK", "starting_structure": "a calculated one from the Materials Project", "before_relaxation": {"space_group": "Cmcm", "cell": {"a": 4.018, "b": 10.292, "c": 6.85}, "sites": [["Y", "4c", 0, 0.0592, 0.25], ["Ni", "4c", 0, 0.7838, 0.25], ["Al", "8f", 0, 0.3381, 0.0557]]}}, "values": {"volume_Å3_per_atom": 18.15, "density_g_per_cm3": 4.61, "formation_energy_eV_per_atom": -0.629, "band_gap_eV": 0.0, "magnetic_order": "none"}, "notes_on_the_results": {"notes": ["Relaxed YNiAl₂: space group Cmcm, 8 atoms in the primitive cell, 18.15 Å³ per atom, 4.61 g/cm³", "Neighbours: Y has 3 Ni (1 at 2.86 and 2 at 3.10 Å), 10 Al (4 at 3.10, 2 at 3.19 and 4 at 3.35 Å) and 2 Y at 3.66 Å. Ni has 6 Al (2 at 2.46 and 4 at 2.50 Å) and 3 Y (1 at 2.86 and 2 at 3.10 Å). Al has 3 Ni (1 at 2.46 and 2 at 2.50 Å), 3 Al (1 at 2.67 and 2 at 2.86 Å) and 5 Y (2 at 3.10, 1 at 3.19 and 2 at 3.35 Å).", "Formation energy: −0.629 eV per atom, from hcp Y (space group P6_3/mmc, ferromagnetic in LAK, unlike the real metal), ferromagnetic fcc Ni (space group Fm-3m) and fcc Al (space group Fm-3m).", "Magnetism: no moments. No lower state came from starting with parallel spins.", "Band gap (LAK): none, so it is a metal. The density of states at the Fermi level, averaged over about 0.1 eV, is 0.37 per eV per atom."]}, "run_times": {"this_calculation": ["VASP, LAK single point, 4 runs (8 atoms): from 2.4 min (45 k-points, spin-polarised, light settings) to 7.8 min (162 k-points, spin-polarised, light settings) on 4 vCPUs (AMD EPYC), summing to 20 min.", "The learned potential PET-OMat, finite-difference Hessian to precondition DFT's relaxation, 2 runs (8 atoms): 10 to 11 s each on 4 vCPUs (AMD EPYC).", "VASP, LAK relaxation, 2 runs (8 atoms): 11 min (144 k-points, 12 steps) and 12 min (320 k-points, 5 steps) on 16 vCPUs.", "VASP, LAK single point with band energies (8 atoms, 288 k-points, bands at 166 k-points): 5.7 min on 16 vCPUs (Intel Xeon).", "Together these used 9.1 vCPU-hours."]}}